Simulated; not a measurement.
{"formula": "Na2PuO4", "space_group": "Pbam", "property": "relaxed structure and formation energy", "method": {"name": "r²SCAN", "program": "dft", "known_error": "On compounds of Pa to Cm in our tests, with or without rVV10, it missed over 50 measured formation enthalpies by 0.07 to 0.08 eV per atom and 147 volumes by 2.2% on average."}, "notes": ["A learned potential took the relaxation's first steps, and DFT finished it. No distortion of lower symmetry was looked for, except any that an order of spins or orbitals brings, so the crystal may be unstable against one.", "The values with spin–orbit coupling rest on a further run, with no atom moved and the spins started along c. All the others leave it out. With Pa to Cm we haven't tested the coupling's effect on the formation energy against measurement, and it can differ much between functionals and between programs.", "The hull is built from a list of measured and predicted phases of these elements, in the same method. Most of those were relaxed by a learned potential and then loosely by DFT, which in a few left the potential's cell as it was.", "In our tests the cohesive energies of Th to Cm missed by up to 1 eV per atom.", "The density takes Pu's mass number as 244.", "A label such as O1 counts that element's sites, in the structure's order.", "The formation energy is relative to bcc Na, distorted δ-Pu (not its usual form, antiferromagnetic in r²SCAN, unlike the real metal) and O₂ molecules.", "A partly filled 5f shell has several states in r²SCAN, and a calculation can end in one that is up to 0.1 eV per atom above the lowest, with another gap and another ranking of the magnetic orders.", "The moments on plutonium are the spins alone, without the orbital moment, which opposes the spin and is usually as large or larger. The real moments on plutonium, and their order, may be quite different, or they may vanish.", "Plutonium has no stable isotope, so this crystal is radioactive.", "r²SCAN can choose the wrong magnetic order, or give one to a crystal that really has none."], "caution": "Some of these results are doubtful; see the notes after them.", "values": {"formation_energy_eV_per_atom": -2.465, "energy_above_hull_meV_per_atom": 0, "cohesive_energy_eV_per_atom": 4.86, "band_gap_eV": 0.77, "gap_is_direct": false, "least_direct_gap_eV": 0.85, "density_g_per_cm3": 6.24, "volume_Å3_per_atom": 13.46, "magnetic_order": "ferromagnetic", "kind_of_order_is_decided_in_this_method": false, "net_moment_μB_per_formula_unit": 2.0, "formation_energy_with_spin_orbit_eV_per_atom": -2.531, "band_gap_with_spin_orbit_eV": 0.7, "dimensions_of_bonding": 3, "is_polar": false, "nearest_neighbours_Å": {"Pu–O": 1.88, "Na–O": 2.33}, "neighbours": {"Na": "7 O at 2.33 to 2.69 Å", "Pu": "6 O (2 at 1.88 and 4 at 2.18 Å, the nearest two 180° apart) [PuO₆ octahedron, uneven bonds, angles 75 to 105°]", "O1": "2 Pu at 2.18 Å and 3 Na (1 at 2.33, 1 at 2.55 and 1 at 2.69 Å)", "O2": "1 Pu at 1.88 Å and 4 Na (2 at 2.44 and 2 at 2.47 Å)"}, "shortest_distances_of_other_pairs_Å": {"Na–Na": 3.16, "Pu–Pu": 3.46, "Na–Pu": 3.49}, "lowest_mixture_of_other_formulas": [{"formula": "Na5PuO6", "space_group": "C2/m", "share_of_atoms": 0.49, "formation_energy_eV_per_atom": -2.166, "structure_is_by_analogy": true}, {"formula": "Na2Pu2O7", "space_group": "P2_1/m", "share_of_atoms": 0.449, "formation_energy_eV_per_atom": -2.595, "structure_is_by_analogy": true}, {"formula": "PuO2", "space_group": "Fm-3m", "share_of_atoms": 0.061, "formation_energy_eV_per_atom": -3.581, "structure_is_from": "the Materials Project"}], "energy_above_that_mixture_meV_per_atom": -20}, "structure": {"cell": {"a": 5.721, "b": 9.532, "c": 3.455}, "sites": [["Na", "4g", 0.0641, 0.3198, 0], ["Pu", "2b", 0, 0, 0.5], ["O", "4g", 0.2161, 0.0523, 0], ["O", "4h", 0.1356, 0.8208, 0.5]], "relaxed_in": "r²SCAN", "before_relaxation": {"source": "a guess, made by putting other elements into another crystal's structure, and relaxing or resizing it with learned potentials", "space_group": "Pbam", "cell": {"a": 5.68, "b": 9.679, "c": 3.424}, "sites": [["Na", "4g", 0.0603, 0.3168, 0], ["Pu", "2b", 0, 0, 0.5], ["O", "4g", 0.2128, 0.0547, 0], ["O", "4h", 0.1412, 0.823, 0.5]]}}, "notes_on_the_results": {"notes": ["Through its 7 O, Na shares faces with 2 Na, edges with 3 Na and 4 Pu, and corners with 6 Na and 2 Pu. Through its 6 O, Pu shares edges with 8 Na and 2 Pu, and corners with 4 Na.", "Learned potentials relaxed some other structures of this formula and put them higher, and DFT didn't calculate them. The nearest is in space group I4/mmm, and is estimated to lie about 85 meV per atom higher.", "The relaxed crystal is itself among the listed phases, one built by analogy with a form of Na₂UO₄.", "The magnetic order is undecided, since the lowest states are too close to rank with confidence.", "The band gap is indirect, from a point near k = (0.47, 0, 0.2) to a point near k = (0, 0, 0.27). Both edges of the gap belong to the majority spin. The least direct gap within one spin lies at a point near k = (0.21, 0.04, 0.23). r²SCAN puts the filled 5f levels of plutonium too high and the empty ones too low, so the real gap may be much wider than r²SCAN's, as it was by 1.5 to 2 eV in our tests of three dioxides. Here k is in the reciprocal axes of the conventional cell."]}, "run_times": {"relaxation_and_ground_state": ["The learned potential PET-OMat, first guess at the structure, which DFT may not use (14 atoms): 10 s on 4 vCPUs (AMD EPYC).", "r²SCAN single point, 5 runs (14 atoms): from 13 s (135 k-points, light settings) to 30 s (60 k-points, spin-polarised) on 4 vCPUs, summing to 2.2 min.", "r²SCAN single point, 22 runs (spin-polarised): from 19 s (28 atoms, 48 k-points, light settings) to 2.2 min (56 atoms, 36 k-points, light settings) on 16 vCPUs, summing to 16 min.", "r²SCAN relaxation (14 atoms, 135 k-points, spin-polarised, 8 steps): 87 s on 16 vCPUs (Intel Xeon).", "r²SCAN single point with band energies, 3 runs (14 atoms, 216 k-points, spin-polarised): from 17 s (bands at 32 k-points) to 50 s (bands at 149 k-points) on 16 vCPUs, summing to 86 s.", "r²SCAN single point with band energies (14 atoms, 60 k-points, bands at 22 k-points, spin-polarised): 55 s on 4 vCPUs (AMD EPYC).", "r²SCAN+SOC single point with band energies (14 atoms, 60 k-points, bands at 22 k-points): 1.7 min on 16 vCPUs (Intel Xeon).", "Together these used 5.6 vCPU-hours."]}}